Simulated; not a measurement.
{"formula": "CsNaCd3O4", "space_group": "Cm", "property": "band gap", "method": {"name": "HSE06, without phonons or spin–orbit coupling, but for the values that name the coupling", "program": "dft", "known_error": "In our tests on 31 oxides and halides of Zn, Cd, Ga, In, Ge, Sn or Sb, HSE06's gap was nearly always narrower than the measured one, by 0.55 eV on average."}, "structure": {"cell": {"a": 12.934, "b": 3.775, "c": 9.11, "beta": 134.94}, "sites": [["Cs", "2a", 0, 0, 0], ["Na", "2a", 0.1862, 0, 0.5578], ["Cd", "2a", 0.3841, 0, 0.2062], ["Cd", "2a", 0.6374, 0, 0.8158], ["Cd", "2a", 0.8128, 0, 0.4498], ["O", "2a", 0.2394, 0, 0.8551], ["O", "2a", 0.4057, 0, 0.6276], ["O", "2a", 0.607, 0, 0.3688], ["O", "2a", 0.7773, 0, 0.1756]], "relaxed_in": "r²SCAN", "starting_structure": "a calculated one, made by putting other elements into a structure from the Materials Project or the Crystallography Open Database and relaxing it with the learned potential PET-OMat"}, "values": {"band_gap_eV": 1.97, "gap_type": "direct", "valence_top_at": "Γ", "conduction_bottom_at": "Γ", "least_direct_gap_eV": 1.97, "band_gap_with_spin_orbit_eV": 1.97}, "ground_state": {"method": "r²SCAN", "program": "dft", "energy_above_hull_meV_per_atom": 7, "band_gap_eV": 1.08, "magnetic_order": "none"}, "notes_on_the_results": {"notes": ["Spin–orbit coupling doesn't change the gap in r²SCAN on this structure, and so is taken not to change HSE06's."]}, "run_times": {"this_property": ["HSE06 single point with band energies (9 atoms, 135 k-points, bands at 5 k-points): 29 s on 16 vCPUs (AMD EPYC).", "r²SCAN+SOC single point with band energies (9 atoms, 72 k-points, with a search for the band edges over many further k-points): 41 s on 16 vCPUs (Intel Xeon).", "Together these used 19 vCPU-minutes.", "Of these, the runs added for a study of the band edges with spin–orbit coupling (methods run: r²SCAN+SOC) used 11 vCPU-minutes.", "A calculation may also rest on runs that weren't added for it."]}}